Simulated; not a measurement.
{"formula": "Ni9Al2As", "space_group": "P4/mmm", "property": "magnetocrystalline anisotropy and orbital moments", "method": {"name": "r²SCAN with spin–orbit coupling, in the projected form, by second variation, summed by tetrahedra, without the spins' canting", "program": "dft", "known_error": "On 20 ferromagnetic metals in our tests, given their measured structures and orders, it had the measured easy direction for 16 and the anisotropy constant within a factor of two for 10, but another order can reverse its sign. r²SCAN has no unique form for spins that can tilt. On 60 random magnets with small cells, in the DFT code but with smearing, older PAW data and coarser k-meshes, the spin–orbit part in its multicollinear form, which we trust less, differed from the projected form's by a median of 21%, and had the other sign for 6."}, "notes": ["The anisotropy is for 0 K, and includes the dipolar energy. We haven't tested the orbital moments against measurements."], "caution": "The crystal's structure or ground state is in some doubt; see the notes after the results.", "values": {"anisotropy_constant_MJ_per_m3": 0.074, "anisotropy_energy_meV_per_magnetic_atom": 0.0076, "easy_axis": "c", "direction_is_clear_of_the_k_point_error": true, "orbital_moments_μB": {"spins along c": {"Ni2": 0.02, "Ni3": 0.014, "Ni4": 0.019}, "spins along a": {"Ni2": 0.02, "Ni3": 0.025, "Ni4": 0.013}}}, "structure": {"cell": {"a": 3.523, "c": 10.645}, "sites": [["Ni", "1a", 0, 0, 0], ["Ni", "2e", 0, 0.5, 0.5], ["Ni", "2g", 0, 0, 0.333], ["Ni", "4i", 0, 0.5, 0.1676], ["Al", "2h", 0.5, 0.5, 0.3363], ["As", "1c", 0.5, 0.5, 0]], "relaxed_in": "r²SCAN", "starting_structure": "a calculated one from the Alexandria database"}, "ground_state": {"method": "r²SCAN", "program": "dft", "energy_above_hull_meV_per_atom": 17, "magnetic_order": "antiferromagnetic", "kind_of_order_is_decided_in_this_method": false}, "notes_on_the_results": {"notes": ["In the calculated order, spins are parallel out to 3.54 Å, and opposed in all of the Ni4–Ni4 pairs at 3.57 Å and in none of the Ni3–Ni4 pairs at 4.31 Å. An element's sites are numbered as they come in the structure. The real crystal's pattern can be another.", "Spin–orbit coupling is added to the collinear state by second variation. In r²SCAN the spin moments within atomic spheres are Ni2 ±0.36, Ni3 ±0.35, Ni4 ±0.27, Al ±0.03 μB.", "The easy axis is c. Spins at right angles to it, along a, cost 0.0076 meV per magnetic atom more, so K = 0.074 MJ/m³, to within about 0.004 from the k-points and how they are summed.", "In meV per magnetic atom, the energy along a less that along c is made of +0.0090 from spin–orbit coupling in second variation with smearing, +0.0001 from removing the smearing and −0.0016 from the dipolar fields between the atoms (without a sample's shape). Half the change in each element's spin–orbit energy is Ni +0.0096, Al +0.0000, As +0.0000. That splits what two elements cause together equally between them, and would add up to the first part if second order were exact.", "Orbital moments are means over a site's atoms, projected on orthogonalised (Löwdin) atomic orbitals, in second variation, and positive where parallel to the atom's spin.", "The dipolar part is summed over the spin density of the run without spin–orbit coupling. It leaves out each atom's field on itself, taking an atom to be all the points that lie nearest to it.", "In its projected form, r²SCAN sees the spin density only along the direction that is being tested, so a tilt of the spins away from that direction has no exchange field. Symmetry lets the spins cant when they lie along some of these directions. The projected form leaves out the energy of that canting, which can exceed the whole anisotropy, and reverse its sign.", "The finest k-mesh has 1,296 points. The directions' energies are summed on it by tetrahedra, which have no smearing but converge more slowly with the k-mesh. The density, the spin and orbital moments and the elements' shares have a Gaussian smearing of 0.1 eV. The PAW data and the cutoff, of 528 eV, are the defaults of the DFT code.", "The remaining notes are on the crystal's structure and ground state.", "The magnetic order is undecided, since the lowest states are too close to rank with confidence. DFT often gives a metal weak moments that the real one lacks, so this one's may not be real."]}, "run_times": {"this_property": ["r²SCAN single point (24 atoms, 162 k-points, spin-polarised): 24 s on 8 vCPUs (AMD EPYC).", "NumPy and SciPy, dipolar sum over the spin density: 6 s on 8 vCPUs (AMD EPYC).", "r²SCAN single point with force-theorem magnetic anisotropy, continued from the converged state, 2 runs (24 atoms, 162 k-points, spin-polarised): 1.9 min and 5.6 min (1,296-point k-mesh for the non-self-consistent bands) on 8 vCPUs (AMD EPYC).", "Together these used 64 vCPU-minutes."]}}